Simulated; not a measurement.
{"formula": "LaAgBr4", "space_group": "C2/m", "property": "electric field gradients and quadrupole couplings", "method": {"name": "r²SCAN+rVV10", "program": "dft", "known_error": "In our tests on 74 crystals, 83 quadrupole couplings of various elements lay typically 10% from the measured ones, and within 25% four times in five, though small ones can be far off."}, "notes": ["The gradients are for atoms at rest. Vzz is the tensor's principal value of largest size. A coupling is the size of eQVzz/h, for the isotope's tabulated quadrupole moment Q (Stone, IAEA, INDC(NDS)-0833, 2021). A site's number counts its element's sites in the structure's order.", "The remaining notes are on the crystal's structure and ground state.", "r²SCAN+rVV10 puts Cu's and Ag's filled d levels too high, so such a compound's gap is typically 1 to 2 eV too narrow, and can close."], "structure": {"cell": {"a": 14.245, "b": 4.363, "c": 6.901, "beta": 115.98}, "sites": [["Ag", "2a", 0, 0, 0], ["La", "2d", 0, 0.5, 0.5], ["Br", "4i", 0.1343, 0, 0.4698], ["Br", "4i", 0.3762, 0, 0.0364]], "relaxed_in": "r²SCAN+rVV10", "starting_structure": "a calculated one from the Alexandria database"}, "values": {"sites": {"Ag": {"Vzz_1e21_V_per_m2": 3.57, "asymmetry": 0.71}, "La": {"Vzz_1e21_V_per_m2": -7.23, "asymmetry": 0.75, "isotope": "139La", "quadrupole_coupling_size_MHz": 36.0, "highest_NQR_line_MHz": 7.25}, "Br1": {"Vzz_1e21_V_per_m2": -2.24, "asymmetry": 0.09, "Vzz_axis": "at 27° to its shortest bond (to Ag)", "isotope": "79Br", "quadrupole_coupling_size_MHz": 16.7, "highest_NQR_line_MHz": 8.38}, "Br2": {"Vzz_1e21_V_per_m2": 6.16, "asymmetry": 0.09, "Vzz_axis": "along b", "isotope": "79Br", "quadrupole_coupling_size_MHz": 46.0, "highest_NQR_line_MHz": 23.0}}}, "ground_state": {"method": "r²SCAN+rVV10", "program": "dft", "energy_above_hull_meV_per_atom": 100, "magnetic_order": "none"}, "notes_on_the_results": {"notes": ["By Löwdin's projections, Br1's p orbital along the axis of Vzz holds 1.82 electrons, and the two across it 1.77 each on average; Br2's p orbital along the axis of Vzz holds 1.81 electrons, and the two across it 1.82 each on average. These counts move charge from anions to cations, so they compare only between sites with like neighbours, and to about 0.03 electron. In our tests an imbalance of under 0.2 electron followed the gradient poorly."]}, "run_times": {"this_property": ["r²SCAN+rVV10 single point with electric field gradients (6 atoms, 192 k-points): 23 s on 4 vCPUs (Intel Xeon).", "r²SCAN+rVV10 single point (6 atoms, 192 k-points): 31 s on 4 vCPUs (Intel Xeon).", "Together these used 3.6 vCPU-minutes."]}}